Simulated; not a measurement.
{"molecule": "HfCpMe3", "what": "The cross section and rate for the ionisation of (cyclopentadienyl)trimethylhafnium by electrons, with its polarisability, in the gas", "formula": "C8H14Hf", "ligands": {"Cp": "cyclopentadienyl", "Me": "methyl"}, "about": "Each species is calculated as one molecule in vacuum, in its lowest form found. Molecules are chosen to fill series, and some have never been made.", "series": ["The ions of MCpMe3, in the gas", "The ions of HfCpX3, in the gas", "The ions of HfCp₄₋ₙMeₙ, in the gas", "The ions of HfCpMeₙ, in the gas"], "method": {"structure": "The lowest form found of the neutral, a singlet, from starts that the learned potential OrbMol-v2 proposed. It was relaxed in ωB97X-D3(BJ), in PySCF.", "cross_section": "The binary-encounter-Bethe (BEB) model of Kim and Rudd (Phys. Rev. A 50, 3954), a formula with no fitted constant, on the binding and kinetic energies of Hartree–Fock orbitals from PySCF 2.15.1. Those are in def2-TZVP. The level with the largest share (54%) of the orbital that ωB97X-D3(BJ)'s ion lacks is moved to ωB97M-V's vertical ionisation energy, as is any that lies above that, and the others keep Hartree–Fock's energies, which are often too deep. The rates depend strongly on those levels, so they're rougher than the peak. It's the total over all the ions that a collision gives, but leaves out excitation followed by autoionisation. Orbitals of like energies are listed together. Atoms beyond Ne have that basis uncontracted, and SBKJC core potentials, after Huo and Kim (Chem. Phys. Lett. 319, 576). Ionisation from those cores is left out.", "on_G₀W₀'s_levels": "The same sum, on ωB97X-D3(BJ)'s orbitals in that basis, with their binding energies from PySCF's G₀W₀ (density-fitted, by analytic continuation), and with no level moved. Each estimates a band of the photoelectron spectrum, without spin–orbit coupling, though beyond about 20 eV a real band often breaks up into satellites. Levels that DFT puts deeper than 40 eV only keep DFT's energies, and are marked so. A level's make-up is Löwdin's, in the free atoms' orbitals.", "dipole_and_polarisability": "ωB97M-V without its VV10 term, in PySCF, with all electrons in x2c-TZVPPall and diffuse functions. The polarisability is the electronic part alone, from the dipole in small static fields."}, "checks_against_measurements": ["On 1 measured peak cross section of a transition metal's compound, BEB on Hartree–Fock's levels is off by 0.30 Å² (2.0%), but that is too few to judge. BEB on G₀W₀'s levels is off by 9.7%.", "The rates, and the cross sections away from the peak, aren't checked.", "On 23 measured first photoelectron bands of transition metals' compounds (mostly closed shells), G₀W₀ is off by a mean of 0.25 eV (2.6%) and at most 0.7 eV, which passes the limit of 5% that was set beforehand. Their deeper levels aren't checked.", "On 16 measured polarisabilities (of hydrides, halides, three metallocenes and OsO4), ωB97M-V is off by a mean of 0.31 Å³ (3.6%), which passes the limit of 6% that was set beforehand, as do its trends. It had no case like this one, so this counts as unchecked."], "vertical_ionisation_energy_eV": {"ωB97M-V": 9.05, "PBE0-D3(BJ)": 8.59, "r²SCAN-D4": 8.35, "B2GP-PLYP-D3(BJ)": 8.86}, "Hartree–Fock_orbitals_[binding_eV,kinetic_eV,electrons]": [[9.5, 29.3, 4], [10.3, 31.6, 4, "moved to the ionisation energy"], [10.7, 28.2, 2], [14.0, 25.2, 6], [14.3, 24.2, 6], [14.9, 36.3, 4], [15.3, 24.9, 2], [15.5, 34.1, 4], [19.7, 25.9, 2], [20.6, 35.7, 4], [24.2, 32.6, 6], [26.7, 41.3, 4], [32.4, 38.6, 2], [44.3, 43.1, 6], [80.9, 33.1, 2], [305.3, 435.9, 16]], "BEB_cross_section_Å²": {"10 eV": 0.461, "12 eV": 1.94, "15 eV": 4.39, "20 eV": 9.87, "30 eV": 17.5, "50 eV": 23.5, "70 eV": 24.6, "100 eV": 23.7, "200 eV": 18.6, "500 eV": 10.8, "1000 eV": 6.53}, "its_peak": {"eV": 71, "Å²": 24.6}, "BEB_rate_coefficient_for_Maxwellian_electrons_m³_per_s": {"kT = 2 eV": {"value": 9.1e-16, "with_the_methods'_highest_and_lowest_ionisation_energies": [9.1e-16, 1.2e-15]}, "kT = 3 eV": {"value": 6.4e-15, "with_the_methods'_highest_and_lowest_ionisation_energies": [6.4e-15, 7.6e-15]}, "kT = 5 eV": {"value": 3.7e-14, "with_the_methods'_highest_and_lowest_ionisation_energies": [3.7e-14, 4.1e-14]}, "kT = 10 eV": {"value": 1.8e-13, "with_the_methods'_highest_and_lowest_ionisation_energies": [1.8e-13, 1.9e-13]}}, "on_G₀W₀'s_levels": {"G₀W₀_levels_[binding_eV,kinetic_eV,electrons,make-up]": [[9.1, 31.7, 4, "84% C 2p"], [9.5, 31.9, 4, "72% C 2p, 22% Hf 5d"], [9.9, 28.6, 2, "74% C 2p"], [13.1, 25.9, 6, "58% C 2p, 38% H 1s"], [13.4, 25.3, 6, "57% C 2p, 36% H 1s"], [13.5, 35.9, 4, "76% C 2p, 20% H 1s"], [13.8, 26.0, 2, "88% C 2p"], [14.1, 34.9, 4, "70% C 2p, 27% H 1s"], [17.9, 26.3, 2, "56% C 2p, 30% H 1s"], [18.3, 36.5, 4, "49% C 2p, 25% C 2s"], [21.1, 33.3, 6, "50% C 2s, 41% H 1s"], [22.9, 42.1, 4, "54% C 2s, 29% C 2p"], [27.3, 39.2, 2, "62% C 2s, 24% C 2p"], [40.4, 43.1, 6, "97% Hf 5p", "DFT's"], [72.6, 33.6, 2, "95% Hf 5s", "DFT's"], [279.4, 435.5, 16, "99% C 1s", "DFT's"]], "BEB_cross_section_Å²": {"10 eV": 0.44, "12 eV": 2.03, "15 eV": 5.25, "20 eV": 11.4, "30 eV": 19.9, "50 eV": 26.2, "70 eV": 27.3, "100 eV": 26.2, "200 eV": 20.4, "500 eV": 11.8, "1000 eV": 7.09}, "its_peak": {"eV": 69, "Å²": 27.3}, "BEB_rate_coefficient_for_Maxwellian_electrons_m³_per_s": {"kT = 2 eV": 1e-15, "kT = 3 eV": 7.2e-15, "kT = 5 eV": 4.3e-14, "kT = 10 eV": 2.1e-13}, "agreement": "Its first level, at 9.13 eV, is within 1% of ωB97M-V's vertical ionisation energy without its spin–orbit shift. Its peak is 11% above that on Hartree–Fock's levels, and its rate at kT = 3 eV is 13% above theirs."}, "in_ωB97M-V": {"dipole_moment_D": 1.61, "mean_polarisability_Å³": 19.6}, "atoms_in_ωB97X-D3(BJ)_Å": "Hf 0.000 0.000 0.000; C -0.651 -0.729 -2.317; C -1.593 -1.316 -1.433; C -0.906 -2.257 -0.627; C 0.459 -2.258 -1.012; C 0.615 -1.310 -2.055; H -0.858 0.045 -3.056; H -2.654 -1.075 -1.371; H -1.347 -2.861 0.168; H 1.249 -2.865 -0.572; H 1.550 -1.055 -2.556; C 1.522 -0.580 1.520; H 2.523 -0.773 1.093; H 1.630 0.265 2.228; H 1.244 -1.468 2.116; C -1.788 0.613 1.180; H -1.454 1.341 1.946; H -2.284 -0.216 1.714; H -2.560 1.118 0.571; C 0.767 1.895 -0.885; H 0.993 2.590 -0.053; H 0.033 2.402 -1.537; H 1.697 1.777 -1.470", "run_times": ["ωB97X-D3(BJ) relaxations of a neutral species, with its vibrations, and its single points in four functionals and with spin–orbit coupling, and its ions at that structure, its Hartree–Fock orbitals and its dipole in small fields, in PySCF (23 atoms): 893 s on 16 vCPUs (AMD EPYC).", "ωB97X-D3(BJ) single points of a neutral and its cation, with the neutral's Hartree–Fock orbitals and G0W0 levels, in PySCF (23 atoms): 216 s on 16 vCPUs (AMD EPYC)."]}